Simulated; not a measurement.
{"series": "La on Sn's site in different crystals", "what_changes": "the host, in order of its band gap", "about": "These values are gathered from the members' own records, and the series may have further members that aren't given here. A pair of members is compared in the methods that have both. The methods disagree on it if two put it in opposite orders, each by more than any stated margin, and it's otherwise too close to tell if one is within that margin. Signs are counted likewise. A percentage is null where the mean size is within the margin. Agreement between methods doesn't show that they're right.", "quantities": [{"quantity": "the donor level, at which it stops being positive, in eV below the conduction-band bottom", "methods_and_checks": ["Each member is one guest atom in a supercell at one k-point, corrected for the cell's size, and usually by a larger cell in r²SCAN, which in narrow gaps has four. With VASP its structures were searched for in PBEsol and relaxed in r²SCAN, with rVV10 where that is named. The hybrids HSE06 and DD-RSH-CAM, in our DFT code, start mainly from those and from each other's, and r²SCAN's levels are set against HSE06's band edges, so the three aren't independent. Spin–orbit coupling is left out. Where an element has several sites, members may be on different ones. A value that isn't settled is left out, and the members' own records have further doubts. On 104 measured levels r²SCAN was 14% of the gap off on average, which passed our mark. It missed on 3d metals on a site and in Ge. On 105 measured levels HSE06 was 13% of the gap off on average, which passed our mark. It missed on 3d metals on a site, on interstitials and in Ge. On 98 measured levels DD-RSH-CAM was 16% of the gap off on average, which passed our mark. It missed on 3d metals on a site, on interstitials, in Ge, on single acceptors, on interstitial hydrogen and on 3d metals. The tests of the method as it's run here weren't blind: the calculation, and our rules for which values count, were refined after results on those cases had been seen, though nothing was fitted to them. In earlier blind tests against measurement, all three passed our mark on hydrogen and missed it on single donors, and r²SCAN passed it on 3d metals and missed it on single acceptors. A level in the gap is never negative, so the tally of signs says nothing here."], "members": [{"member": "SnO (P4/nmm)", "note": "A hydrogen-like model gives it in each method.", "r²SCAN+rVV10": 0.01, "HSE06": 0.01, "DD-RSH-CAM": 0.01}, {"member": "SnO2 (P4_2/mnm)", "note": "None is counted, though there may be one, in r²SCAN. In DD-RSH-CAM a state came from a start with a further trapped hole, which r²SCAN wasn't given.", "HSE06": 2.51, "DD-RSH-CAM": 2.61}, {"member": "Zn2SnO4 (P4_122)", "note": "It isn't settled in r²SCAN.", "HSE06": 2.57, "DD-RSH-CAM": 2.98}], "agreement": {"margin": 0.05, "all methods": {"on_each_member's_sign": {"agree": 2, "disagree": 0, "too_close_to_tell": 1}, "on_each_pair's_order": {"agree": 3, "disagree": 0}}, "DD-RSH-CAM against HSE06": {"on_each_member's_sign": {"agree": 2, "disagree": 0, "too_close_to_tell": 1}, "on_each_pair's_order": {"agree": 3, "disagree": 0}, "mean_difference": 0.17, "mean_absolute_difference_as_percent_of_the_mean_size": 10.0, "mean_absolute_difference_in_changes_between_members_as_percent_of_their_mean_size": 16.0}}}, {"quantity": "the acceptor level, at which it turns negative, in eV above the valence-band top", "methods_and_checks": ["Each member is one guest atom in a supercell at one k-point, corrected for the cell's size, and usually by a larger cell in r²SCAN, which in narrow gaps has four. With VASP its structures were searched for in PBEsol and relaxed in r²SCAN, with rVV10 where that is named. The hybrids HSE06 and DD-RSH-CAM, in our DFT code, start mainly from those and from each other's, and r²SCAN's levels are set against HSE06's band edges, so the three aren't independent. Spin–orbit coupling is left out. Where an element has several sites, members may be on different ones. A value that isn't settled is left out, and the members' own records have further doubts. On 104 measured levels r²SCAN was 14% of the gap off on average, which passed our mark. It missed on 3d metals on a site and in Ge. On 105 measured levels HSE06 was 13% of the gap off on average, which passed our mark. It missed on 3d metals on a site, on interstitials and in Ge. On 98 measured levels DD-RSH-CAM was 16% of the gap off on average, which passed our mark. It missed on 3d metals on a site, on interstitials, in Ge, on single acceptors, on interstitial hydrogen and on 3d metals. The tests of the method as it's run here weren't blind: the calculation, and our rules for which values count, were refined after results on those cases had been seen, though nothing was fitted to them. In earlier blind tests against measurement, all three passed our mark on hydrogen and missed it on single donors, and r²SCAN passed it on 3d metals and missed it on single acceptors. A level in the gap is never negative, so the tally of signs says nothing here."], "members": [{"member": "SnO (P4/nmm)", "note": "None is counted, though there may be one, in each method."}, {"member": "SnO2 (P4_2/mnm)", "note": "It rests on a trapped carrier's orbital in r²SCAN. In DD-RSH-CAM a state came from a start with a further trapped hole, which r²SCAN wasn't given.", "r²SCAN": 0.95, "HSE06": 0.61, "DD-RSH-CAM": 1.81}, {"member": "Zn2SnO4 (P4_122)", "note": "It rests on a trapped carrier's orbital in r²SCAN.", "r²SCAN": 0.98, "HSE06": 0.8, "DD-RSH-CAM": 2.02}], "agreement": {"margin": 0.05, "all methods": {"on_each_member's_sign": {"agree": 2, "disagree": 0}, "on_each_pair's_order": {"agree": 0, "disagree": 0, "too_close_to_tell": 1}}, "HSE06 against r²SCAN": {"on_each_member's_sign": {"agree": 2, "disagree": 0}, "on_each_pair's_order": {"agree": 0, "disagree": 0, "too_close_to_tell": 1}, "mean_difference": -0.26, "mean_absolute_difference_as_percent_of_the_mean_size": 26.9, "mean_absolute_difference_in_changes_between_members_as_percent_of_their_mean_size": null}, "DD-RSH-CAM against r²SCAN": {"on_each_member's_sign": {"agree": 2, "disagree": 0}, "on_each_pair's_order": {"agree": 0, "disagree": 0, "too_close_to_tell": 1}, "mean_difference": 0.95, "mean_absolute_difference_as_percent_of_the_mean_size": 98.4, "mean_absolute_difference_in_changes_between_members_as_percent_of_their_mean_size": null}}}, {"quantity": "formation energy from the elements at 0 K, with the Fermi level in mid-gap, in eV", "methods_and_checks": ["The guest comes from its element at 0 K, and any atom that it replaces returns to its own, so no compound limits their chemical potentials. The Fermi level is in the middle of HSE06's gap, and each method has its own lowest charge there. The elements have r²SCAN's structures and magnetic orders in each method, but for weak moments and moves worth under 0.05 eV, and any change that r²SCAN found in a larger supercell is added in each. Unless it's noted otherwise, the r²SCAN and rev-vdW-DF2 values are VASP's, shifted by our DFT code's difference from it on single points in r²SCAN. The HSE06 value comes from the same code and supercells as its levels, with no dispersion forces. The rev-vdW-DF2 value comes from single points in VASP on r²SCAN's structures and spins, at each charge within 0.5 eV of the lowest in r²SCAN. HSE06's and rev-vdW-DF2's formation energies haven't been checked against measurements."], "members": [{"member": "SnO (P4/nmm)", "note": "HSE06's value rests on elemental La, and a hybrid is poorly suited to a metal with partly filled d bands.", "r²SCAN+rVV10": -3.87, "HSE06": -3.92, "rev-vdW-DF2": -3.28}, {"member": "SnO2 (P4_2/mnm)", "note": "HSE06's value rests on elemental La, and a hybrid is poorly suited to a metal with partly filled d bands. In DD-RSH-CAM a state came from a start with a further trapped hole, which r²SCAN wasn't given.", "r²SCAN": -1.04, "HSE06": -1.36, "rev-vdW-DF2": -0.87}, {"member": "Zn2SnO4 (P4_122)", "note": "HSE06's value rests on elemental La, and a hybrid is poorly suited to a metal with partly filled d bands.", "r²SCAN": -1.32, "HSE06": -1.32, "rev-vdW-DF2": -1.23}], "agreement": {"margin": 0.1, "all methods": {"on_each_member's_sign": {"agree": 3, "disagree": 0}, "on_each_pair's_order": {"agree": 2, "disagree": 0, "too_close_to_tell": 1}}, "rev-vdW-DF2 against HSE06": {"on_each_member's_sign": {"agree": 3, "disagree": 0}, "on_each_pair's_order": {"agree": 2, "disagree": 0, "too_close_to_tell": 1}, "mean_difference": 0.407, "mean_absolute_difference_as_percent_of_the_mean_size": 18.5, "mean_absolute_difference_in_changes_between_members_as_percent_of_their_mean_size": 21.2}, "r²SCAN against HSE06": {"on_each_member's_sign": {"agree": 2, "disagree": 0}, "on_each_pair's_order": {"agree": 0, "disagree": 0, "too_close_to_tell": 1}, "mean_difference": 0.16, "mean_absolute_difference_as_percent_of_the_mean_size": 11.9, "mean_absolute_difference_in_changes_between_members_as_percent_of_their_mean_size": null}}}]}